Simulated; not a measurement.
{"material": "amorphous Hf₂La₂O₇ on InGaP₂", "family": "amorphous insulators on silicon, germanium and other cubic channels", "design": {"channel": "InGaP2", "host": "La", "guest": "Hf", "share": 0.5, "nitrogen": 0}, "what": "one periodic stack of amorphous Hf₂La₂O₇ and InGaP₂(001), with two interfaces", "formula": "Ga24Hf22In24La22O89P40", "method": "A stack is periodic, with two abrupt interfaces on InGaP₂(001), and has no native oxide, interlayer, hydrogen or fixed charge. Both of the channel's faces end in Ga and In. The insulator has just enough extra anions to take the electrons of the faces' cut bonds. The channel is an unstrained, ordered cell of eight atoms, and not a random alloy. The insulator was melted and quenched between the faces by the learned potential PET-MAD, with every mass set to 25 u, under restraints that keep the channel whole, its back bonds free of anions, the anions apart and the film unpolarised. Then r²SCAN relaxed it for up to about eight steps at one k-point, with the channel's inner planes held, and lined up the two sides by the potentials at their atoms. The insulator's edges are medians over 6 cells of the glass alone, which PET-MAD quenched and r²SCAN relaxed. They are from PBE0 with 1/ε∞ of exact exchange, in one snapshot of PET-MAD's zero-point and 300 K vibrations. The channel's edges are HSE06's at r²SCAN's lattice, with the valence edge raised as spin–orbit coupling raises r²SCAN's. The code is our DFT code, but for the channel's lattice and spin–orbit shift and the glass's ε∞, which are VASP's.", "check_against_measurements": {"summary": "This method failed its check, against internal photoemission from one group on 12 channels and photoemission from seven groups on silicon. Between channels, a change in the insulator's conduction edge over the channel's valence edge was 0.68 eV off (root mean square), where 0.5 was allowed and predicting no change gives 0.70. A change of insulator was 0.69 eV off for electrons, against 0.64, and 0.87 for holes, against 0.92. Without silica, both were about twice as far off as predicting no change. Against internal photoemission, the conduction edges of insulators other than silica lay 0.5 eV too low on silicon, on average, and 0.5 eV too high on germanium. Barriers for holes were 0.7 eV too high on average, and Al₂O₃'s and HfO₂'s on silicon 0.9 to 2.3 eV too high. Nine of the alloy channels weren't compared, SiGe among them. The channel's gap, which the barrier for electrons subtracts, is unchecked, as are the density, the permittivity and the bonds.", "properties": {}}, "caveats": ["The potential feels no long-range field, and it sets where the ions near the interface end up, and so the interface's dipole. Melting eight pairs again in r²SCAN moved their mean barriers by up to 0.7 eV, and the standard errors leave that out.", "A stack has a gap if r²SCAN gives it over 0.3 eV at its one k-point. The others are averaged in, and the mean is unsound if they are the majority.", "By our own rule, a cell is partly crystallised if its cations' strongest Bragg peak is over half a perfect crystal's. Glassy ones have 0.15 to 0.4 of it, and some lie between.", "The hybrid's gaps of these glasses can miss those of real films by about 2 eV either way. Silica's is 9.9 eV against a measured 8.9 (Afanas'ev and Stesmans, 2000)."], "this_stack": {"electron_barrier_ev": 1.78, "hole_barrier_ev": 2.244, "r2scan_gap_at_one_k_point_ev": 2.131}, "mean_of_all_stacks": {"electron_barrier_ev": 1.782, "hole_barrier_ev": 2.241, "percent_with_a_gap": 100.0}, "partly_crystallised": false, "strongest_bragg_peak_of_the_cations": 0.174, "mean_atom_of_the_channel_faces": {"bonds_to_insulator_anions": 2.25, "bonds_to_insulator_cations": 0.062, "bonds_along_the_face": 0.0, "share_with_under_four_bonds": 0.0}, "largest_force_left_ev_angstrom": 0.074, "quench_ps": 13.8, "structure_from_learned_potential": {"lattice_angstrom": [[11.355, 0.0, 0.0], [0.0, 11.355, 0.0], [0.0, 0.0, 31.785]], "sites_fractional": [["Ga", 0.0202, 0.0064, 0.4443], ["In", 0.2975, 0.2615, 0.4613], ["Ga", 0.0063, 0.4962, 0.4443], ["In", 0.1994, 0.7258, 0.4542], ["Ga", 0.4895, 0.9872, 0.4355], ["In", 0.7886, 0.2739, 0.4449], ["Ga", 0.5047, 0.4879, 0.445], ["In", 0.7215, 0.715, 0.4503], ["P", 0.1305, 0.363, 0.4071], ["P", 0.383, 0.1338, 0.4007], ["P", 0.1134, 0.8667, 0.4012], ["P", 0.3749, 0.6243, 0.4086], ["P", 0.6227, 0.3668, 0.4023], ["P", 0.8985, 0.1275, 0.4009], ["P", 0.618, 0.861, 0.3996], ["P", 0.883, 0.6259, 0.4046], ["Ga", 0.0104, 0.2549, 0.3575], ["In", 0.2493, 0.0001, 0.3577], ["Ga", 0.9947, 0.7494, 0.3569], ["In", 0.2491, 0.4975, 0.3595], ["Ga", 0.5014, 0.2496, 0.3562], ["In", 0.7524, 0.0001, 0.358], ["Ga", 0.4931, 0.7432, 0.3578], ["In", 0.7512, 0.5015, 0.3571], ["P", 0.1144, 0.125, 0.3126], ["P", 0.3856, 0.375, 0.3126], ["P", 0.1144, 0.625, 0.3126], ["P", 0.3856, 0.875, 0.3126], ["P", 0.6144, 0.125, 0.3126], ["P", 0.8856, 0.375, 0.3126], ["P", 0.6144, 0.625, 0.3126], ["P", 0.8856, 0.875, 0.3126], ["Ga", 0.0, 0.0, 0.2679], ["In", 0.25, 0.25, 0.2679], ["Ga", 0.0, 0.5, 0.2679], ["In", 0.25, 0.75, 0.2679], ["Ga", 0.5, 0.0, 0.2679], ["In", 0.75, 0.25, 0.2679], ["Ga", 0.5, 0.5, 0.2679], ["In", 0.75, 0.75, 0.2679], ["P", 0.1144, 0.375, 0.2233], ["P", 0.3856, 0.125, 0.2233], ["P", 0.1144, 0.875, 0.2233], ["P", 0.3856, 0.625, 0.2233], ["P", 0.6144, 0.375, 0.2233], ["P", 0.8856, 0.125, 0.2233], ["P", 0.6144, 0.875, 0.2233], ["P", 0.8856, 0.625, 0.2233], ["Ga", 0.0, 0.25, 0.1786], ["In", 0.25, 0.0, 0.1786], ["Ga", 0.0, 0.75, 0.1786], ["In", 0.25, 0.5, 0.1786], ["Ga", 0.5, 0.25, 0.1786], ["In", 0.75, 0.0, 0.1786], ["Ga", 0.5, 0.75, 0.1786], ["In", 0.75, 0.5, 0.1786], ["P", 0.1144, 0.125, 0.134], ["P", 0.3856, 0.375, 0.134], ["P", 0.1144, 0.625, 0.134], ["P", 0.3856, 0.875, 0.134], ["P", 0.6144, 0.125, 0.134], ["P", 0.8856, 0.375, 0.134], ["P", 0.6144, 0.625, 0.134], ["P", 0.8856, 0.875, 0.134], ["Ga", 0.0022, 0.0, 0.0886], ["In", 0.2556, 0.2472, 0.0883], ["Ga", 0.9984, 0.4987, 0.0906], ["In", 0.2536, 0.7489, 0.0893], ["Ga", 0.5003, 0.9994, 0.0909], ["In", 0.757, 0.2471, 0.0865], ["Ga", 0.5061, 0.4929, 0.0882], ["In", 0.7582, 0.7415, 0.089], ["P", 0.118, 0.3813, 0.0465], ["P", 0.3968, 0.1219, 0.0437], ["P", 0.1308, 0.8881, 0.0464], ["P", 0.3863, 0.6184, 0.0428], ["P", 0.6317, 0.3828, 0.0417], ["P", 0.8949, 0.1233, 0.0377], ["P", 0.6169, 0.8739, 0.048], ["P", 0.894, 0.6176, 0.043], ["Ga", 0.0251, 0.2592, 0.9966], ["In", 0.2507, 0.022, 0.9939], ["Ga", 0.021, 0.7552, 0.0061], ["In", 0.2278, 0.5224, 0.9983], ["Ga", 0.5323, 0.2355, 0.0021], ["In", 0.7577, 0.977, 0.9996], ["Ga", 0.509, 0.7473, 0.0048], ["In", 0.7522, 0.5211, 0.9877], ["O", 0.2742, 0.0125, 0.801], ["O", 0.2914, 0.9758, 0.6552], ["O", 0.4469, 0.3255, 0.9614], ["O", 0.9066, 0.9464, 0.4818], ["La", 0.018, 0.2716, 0.5227], ["O", 0.7724, 0.1796, 0.5013], ["Hf", 0.4333, 0.7167, 0.747], ["O", 0.1063, 0.5804, 0.7612], ["O", 0.0204, 0.4297, 0.5654], ["O", 0.6142, 0.6494, 0.9719], ["Hf", 0.6571, 0.7248, 0.824], ["O", 0.5663, 0.2414, 0.7772], ["La", 0.5703, 0.2201, 0.5268], ["O", 0.9098, 0.3891, 0.4724], ["O", 0.311, 0.7424, 0.8017], ["O", 0.8749, 0.6097, 0.9426], ["O", 0.3757, 0.8989, 0.4636], ["O", 0.8998, 0.842, 0.9814], ["La", 0.7862, 0.2266, 0.9248], ["Hf", 0.3902, 0.8902, 0.8241], ["O", 0.7873, 0.3157, 0.8297], ["O", 0.5313, 0.6817, 0.5795], ["O", 0.685, 0.2533, 0.5898], ["O", 0.3107, 0.2877, 0.7173], ["O", 0.4271, 0.2082, 0.6424], ["La", 0.4699, 0.3991, 0.7442], ["O", 0.4946, 0.0535, 0.8378], ["O", 0.4653, 0.571, 0.782], ["Hf", 0.2498, 0.7554, 0.9231], ["O", 0.3709, 0.6257, 0.9175], ["La", 0.8052, 0.1086, 0.6147], ["O", 0.7816, 0.8364, 0.8139], ["Hf", 0.3461, 0.4196, 0.5463], ["O", 0.1478, 0.1726, 0.9713], ["O", 0.5411, 0.6562, 0.7018], ["La", 0.4218, 0.6178, 0.6371], ["O", 0.9189, 0.2174, 0.6637], ["O", 0.7908, 0.1008, 0.8022], ["O", 0.511, 0.9089, 0.6315], ["O", 0.9793, 0.1284, 0.5738], ["O", 0.8692, 0.4301, 0.7469], ["Hf", 0.3466, 0.8968, 0.6014], ["O", 0.3709, 0.3565, 0.8837], ["O", 0.5952, 0.5972, 0.4735], ["O", 0.3741, 0.1424, 0.5074], ["O", 0.2125, 0.9915, 0.5724], ["O", 0.7748, 0.7119, 0.6415], ["La", 0.4639, 0.7281, 0.5111], ["O", 0.9725, 0.1769, 0.7572], ["Hf", 0.7398, 0.9903, 0.4982], ["Hf", 0.9477, 0.7542, 0.6387], ["Hf", 0.2249, 0.8774, 0.7073], ["O", 0.5918, 0.0539, 0.4741], ["O", 0.0059, 0.3793, 0.8219], ["Hf", 0.1124, 0.6238, 0.6985], ["O", 0.1587, 0.4519, 0.6866], ["O", 0.9742, 0.7483, 0.5748], ["La", 0.0722, 0.7266, 0.8121], ["O", 0.1897, 0.8189, 0.5122], ["Hf", 0.5809, 0.3088, 0.6364], ["O", 0.2048, 0.194, 0.8852], ["O", 0.6912, 0.4066, 0.9395], ["Hf", 0.2999, 0.3337, 0.6566], ["O", 0.49, 0.3588, 0.5756], ["Hf", 0.6403, 0.1655, 0.8276], ["Hf", 0.8512, 0.4731, 0.8077], ["La", 0.5283, 0.0022, 0.9178], ["O", 0.1604, 0.2579, 0.6299], ["O", 0.9422, 0.3334, 0.954], ["Hf", 0.9481, 0.213, 0.8201], ["O", 0.5374, 0.8116, 0.7877], ["La", 0.0073, 0.3962, 0.6332], ["O", 0.2859, 0.6909, 0.7057], ["Hf", 0.1127, 0.0415, 0.7732], ["La", 0.6675, 0.8137, 0.5917], ["La", 0.0234, 0.5106, 0.9097], ["La", 0.0188, 0.9283, 0.5469], ["Hf", 0.8251, 0.776, 0.9278], ["O", 0.0529, 0.6004, 0.6339], ["O", 0.7233, 0.9983, 0.5587], ["O", 0.9297, 0.9323, 0.6262], ["O", 0.1313, 0.6675, 0.9691], ["La", 0.3324, 0.2071, 0.8286], ["O", 0.217, 0.3311, 0.5168], ["O", 0.5409, 0.5438, 0.8753], ["O", 0.1774, 0.9024, 0.9497], ["O", 0.0904, 0.5943, 0.4798], ["La", 0.0994, 0.0728, 0.6404], ["O", 0.9344, 0.5925, 0.8432], ["Hf", 0.5338, 0.3932, 0.9096], ["O", 0.1382, 0.1963, 0.8055], ["O", 0.4385, 0.8143, 0.9553], ["O", 0.7221, 0.5921, 0.789], ["O", 0.9281, 0.869, 0.89], ["O", 0.3102, 0.3914, 0.7955], ["O", 0.5969, 0.2556, 0.8805], ["O", 0.1037, 0.8023, 0.6704], ["O", 0.6487, 0.1629, 0.6705], ["O", 0.2829, 0.4631, 0.6044], ["O", 0.694, 0.4016, 0.677], ["O", 0.6921, 0.8867, 0.9447], ["La", 0.1289, 0.6174, 0.5593], ["O", 0.6861, 0.8154, 0.5053], ["Hf", 0.2821, 0.2663, 0.9343], ["O", 0.1529, 0.0462, 0.7123], ["La", 0.1128, 0.0203, 0.8953], ["O", 0.1946, 0.4211, 0.9451], ["O", 0.3932, 0.8918, 0.7288], ["O", 0.9335, 0.1366, 0.8776], ["O", 0.121, 0.8591, 0.7585], ["O", 0.3303, 0.5813, 0.5269], ["La", 0.1321, 0.3669, 0.7572], ["Hf", 0.2895, 0.9885, 0.51], ["Hf", 0.8412, 0.9715, 0.8463], ["O", 0.3608, 0.0994, 0.9428], ["O", 0.7056, 0.7054, 0.8858], ["O", 0.2832, 0.8782, 0.876], ["O", 0.4431, 0.3778, 0.4845], ["O", 0.2856, 0.739, 0.6034], ["O", 0.4261, 0.9143, 0.5458], ["O", 0.1278, 0.0637, 0.4849], ["Hf", 0.5381, 0.6925, 0.9151], ["O", 0.5117, 0.8097, 0.8676], ["O", 0.9373, 0.6629, 0.7006], ["La", 0.7481, 0.5913, 0.7066], ["O", 0.0079, 0.9876, 0.8211], ["La", 0.4752, 0.0448, 0.6848], ["O", 0.4555, 0.4291, 0.6661], ["La", 0.7984, 0.2451, 0.721], ["La", 0.3443, 0.5507, 0.842], ["O", 0.636, 0.1346, 0.9708], ["O", 0.7096, 0.0526, 0.8781], ["O", 0.1603, 0.6597, 0.8785]]}, "structure_after_r2scan": {"lattice_angstrom": [[11.355, 0.0, 0.0], [0.0, 11.355, 0.0], [0.0, 0.0, 31.785]], "sites_fractional": [["Ga", 0.0117, 0.0066, 0.4429], ["In", 0.2862, 0.2654, 0.4607], ["Ga", 0.9994, 0.4973, 0.4444], ["In", 0.1916, 0.7259, 0.4553], ["Ga", 0.4778, 0.9868, 0.4368], ["In", 0.7841, 0.2731, 0.4445], ["Ga", 0.4979, 0.4897, 0.4443], ["In", 0.715, 0.715, 0.4502], ["P", 0.1254, 0.3646, 0.4068], ["P", 0.3785, 0.1365, 0.4008], ["P", 0.11, 0.8669, 0.4011], ["P", 0.3691, 0.6266, 0.4083], ["P", 0.6174, 0.3662, 0.4024], ["P", 0.8946, 0.1298, 0.3995], ["P", 0.6113, 0.863, 0.4003], ["P", 0.8782, 0.6278, 0.4045], ["Ga", 0.0091, 0.2549, 0.3569], ["In", 0.248, 0.9988, 0.3581], ["Ga", 0.9936, 0.7489, 0.3569], ["In", 0.2478, 0.4969, 0.3594], ["Ga", 0.4995, 0.2479, 0.3561], ["In", 0.7493, 0.9979, 0.3583], ["Ga", 0.4905, 0.7421, 0.3579], ["In", 0.7488, 0.4995, 0.3576], ["P", 0.1144, 0.125, 0.3126], ["P", 0.3856, 0.375, 0.3126], ["P", 0.1144, 0.625, 0.3126], ["P", 0.3856, 0.875, 0.3126], ["P", 0.6144, 0.125, 0.3126], ["P", 0.8856, 0.375, 0.3126], ["P", 0.6144, 0.625, 0.3126], ["P", 0.8856, 0.875, 0.3126], ["Ga", 0.0, 0.0, 0.2679], ["In", 0.25, 0.25, 0.2679], ["Ga", 0.0, 0.5, 0.2679], ["In", 0.25, 0.75, 0.2679], ["Ga", 0.5, 0.0, 0.2679], ["In", 0.75, 0.25, 0.2679], ["Ga", 0.5, 0.5, 0.2679], ["In", 0.75, 0.75, 0.2679], ["P", 0.1144, 0.375, 0.2233], ["P", 0.3856, 0.125, 0.2233], ["P", 0.1144, 0.875, 0.2233], ["P", 0.3856, 0.625, 0.2233], ["P", 0.6144, 0.375, 0.2233], ["P", 0.8856, 0.125, 0.2233], ["P", 0.6144, 0.875, 0.2233], ["P", 0.8856, 0.625, 0.2233], ["Ga", 0.0, 0.25, 0.1786], ["In", 0.25, 0.0, 0.1786], ["Ga", 0.0, 0.75, 0.1786], ["In", 0.25, 0.5, 0.1786], ["Ga", 0.5, 0.25, 0.1786], ["In", 0.75, 0.0, 0.1786], ["Ga", 0.5, 0.75, 0.1786], ["In", 0.75, 0.5, 0.1786], ["P", 0.1144, 0.125, 0.134], ["P", 0.3856, 0.375, 0.134], ["P", 0.1144, 0.625, 0.134], ["P", 0.3856, 0.875, 0.134], ["P", 0.6144, 0.125, 0.134], ["P", 0.8856, 0.375, 0.134], ["P", 0.6144, 0.625, 0.134], ["P", 0.8856, 0.875, 0.134], ["Ga", 0.0003, 0.0017, 0.0884], ["In", 0.2527, 0.2498, 0.0882], ["Ga", 0.9972, 0.5002, 0.0903], ["In", 0.2513, 0.7508, 0.0891], ["Ga", 0.4976, 0.0022, 0.091], ["In", 0.7536, 0.25, 0.0863], ["Ga", 0.5033, 0.4956, 0.088], ["In", 0.7562, 0.7434, 0.0889], ["P", 0.1166, 0.3849, 0.046], ["P", 0.3918, 0.1233, 0.0438], ["P", 0.1272, 0.8894, 0.0461], ["P", 0.3829, 0.6212, 0.0422], ["P", 0.6275, 0.3863, 0.0415], ["P", 0.8917, 0.126, 0.0381], ["P", 0.6138, 0.8768, 0.0488], ["P", 0.8904, 0.6186, 0.0428], ["Ga", 0.0185, 0.2646, 0.9964], ["In", 0.2434, 0.0262, 0.9933], ["Ga", 0.014, 0.7584, 0.0059], ["In", 0.2244, 0.5272, 0.9967], ["Ga", 0.5253, 0.2394, 0.0023], ["In", 0.752, 0.9818, 0.0003], ["Ga", 0.5055, 0.753, 0.0049], ["In", 0.7473, 0.5249, 0.9871], ["O", 0.2611, 0.0191, 0.8016], ["O", 0.2802, 0.9793, 0.6546], ["O", 0.438, 0.3315, 0.9625], ["O", 0.8938, 0.9437, 0.4779], ["La", 0.0128, 0.2765, 0.5233], ["O", 0.7587, 0.1765, 0.4998], ["Hf", 0.4206, 0.7228, 0.7475], ["O", 0.0938, 0.5884, 0.7609], ["O", 0.0075, 0.4361, 0.5657], ["O", 0.6093, 0.6559, 0.9716], ["Hf", 0.6437, 0.7331, 0.8244], ["O", 0.5477, 0.25, 0.7796], ["La", 0.5541, 0.226, 0.5228], ["O", 0.9033, 0.3889, 0.4721], ["O", 0.2982, 0.7495, 0.8016], ["O", 0.8665, 0.6162, 0.9426], ["O", 0.3597, 0.8984, 0.463], ["O", 0.8914, 0.8448, 0.9821], ["La", 0.7762, 0.2321, 0.9252], ["Hf", 0.3782, 0.8972, 0.8243], ["O", 0.7738, 0.3235, 0.8304], ["O", 0.5233, 0.6813, 0.5781], ["O", 0.6578, 0.2386, 0.5879], ["O", 0.2963, 0.2985, 0.7181], ["O", 0.4113, 0.2152, 0.6433], ["La", 0.4569, 0.4069, 0.7445], ["O", 0.4822, 0.0597, 0.8385], ["O", 0.454, 0.5782, 0.7829], ["Hf", 0.2386, 0.7606, 0.9235], ["O", 0.36, 0.6309, 0.9198], ["La", 0.7929, 0.1118, 0.6147], ["O", 0.7664, 0.8456, 0.8135], ["Hf", 0.3359, 0.4289, 0.5459], ["O", 0.1411, 0.1781, 0.9712], ["O", 0.5279, 0.6591, 0.7025], ["La", 0.4147, 0.623, 0.6365], ["O", 0.9044, 0.2227, 0.6635], ["O", 0.7787, 0.1095, 0.8017], ["O", 0.5014, 0.9117, 0.6291], ["O", 0.9681, 0.1369, 0.5745], ["O", 0.8515, 0.4362, 0.7469], ["Hf", 0.3339, 0.9004, 0.6006], ["O", 0.362, 0.3624, 0.8838], ["O", 0.5895, 0.5972, 0.4729], ["O", 0.3583, 0.1431, 0.5055], ["O", 0.1978, 0.9935, 0.5721], ["O", 0.7622, 0.7181, 0.6421], ["La", 0.4567, 0.7323, 0.5099], ["O", 0.961, 0.1836, 0.757], ["Hf", 0.7316, 0.9889, 0.4967], ["Hf", 0.9359, 0.7621, 0.6397], ["Hf", 0.214, 0.8845, 0.707], ["O", 0.5753, 0.0494, 0.4776], ["O", 0.9921, 0.3878, 0.8217], ["Hf", 0.1012, 0.6312, 0.6984], ["O", 0.1461, 0.4591, 0.6863], ["O", 0.957, 0.7562, 0.5756], ["La", 0.0633, 0.7349, 0.8121], ["O", 0.1717, 0.8222, 0.5119], ["Hf", 0.5648, 0.3107, 0.6353], ["O", 0.1997, 0.1961, 0.8855], ["O", 0.6826, 0.4133, 0.9391], ["Hf", 0.2851, 0.3437, 0.6573], ["O", 0.4794, 0.3692, 0.5754], ["Hf", 0.6288, 0.1727, 0.8283], ["Hf", 0.8367, 0.4807, 0.8081], ["La", 0.5201, 0.0084, 0.9182], ["O", 0.1469, 0.265, 0.631], ["O", 0.9314, 0.3393, 0.9552], ["Hf", 0.9356, 0.2212, 0.8199], ["O", 0.524, 0.8192, 0.7879], ["La", 0.9927, 0.4021, 0.6336], ["O", 0.2745, 0.6974, 0.7062], ["Hf", 0.1004, 0.0489, 0.7728], ["La", 0.6628, 0.8122, 0.5898], ["La", 0.0136, 0.5173, 0.9092], ["La", 0.9969, 0.9355, 0.5462], ["Hf", 0.815, 0.7825, 0.9282], ["O", 0.039, 0.6071, 0.634], ["O", 0.7535, 0.9824, 0.557], ["O", 0.9186, 0.9402, 0.6292], ["O", 0.1237, 0.672, 0.969], ["La", 0.323, 0.2141, 0.8278], ["O", 0.2093, 0.3366, 0.5171], ["O", 0.5303, 0.55, 0.8766], ["O", 0.1662, 0.9083, 0.9494], ["O", 0.0816, 0.5945, 0.4802], ["La", 0.0886, 0.0783, 0.6398], ["O", 0.9226, 0.5998, 0.8431], ["Hf", 0.5239, 0.3988, 0.9104], ["O", 0.1242, 0.2026, 0.8066], ["O", 0.4327, 0.8215, 0.956], ["O", 0.7097, 0.6008, 0.7892], ["O", 0.9157, 0.8769, 0.8901], ["O", 0.2957, 0.4009, 0.7963], ["O", 0.586, 0.261, 0.8815], ["O", 0.0926, 0.8079, 0.6707], ["O", 0.6361, 0.1675, 0.6713], ["O", 0.2702, 0.4709, 0.6034], ["O", 0.6814, 0.4059, 0.6744], ["O", 0.6849, 0.895, 0.9455], ["La", 0.1158, 0.6245, 0.5598], ["O", 0.6729, 0.8152, 0.5048], ["Hf", 0.2741, 0.2707, 0.9345], ["O", 0.144, 0.0536, 0.7122], ["La", 0.1048, 0.0247, 0.8935], ["O", 0.1839, 0.4247, 0.9445], ["O", 0.3824, 0.8992, 0.7288], ["O", 0.9241, 0.1428, 0.8769], ["O", 0.1089, 0.8675, 0.7577], ["O", 0.3177, 0.5893, 0.525], ["La", 0.1198, 0.3755, 0.7577], ["Hf", 0.2729, 0.9891, 0.5097], ["Hf", 0.8307, 0.978, 0.8458], ["O", 0.3553, 0.1059, 0.9438], ["O", 0.6947, 0.7152, 0.886], ["O", 0.2712, 0.8826, 0.8759], ["O", 0.4328, 0.3821, 0.4839], ["O", 0.2745, 0.7427, 0.6038], ["O", 0.4114, 0.917, 0.5447], ["O", 0.1117, 0.0665, 0.4854], ["Hf", 0.528, 0.6985, 0.9157], ["O", 0.4997, 0.8142, 0.8677], ["O", 0.9249, 0.6701, 0.7008], ["La", 0.7352, 0.595, 0.7061], ["O", 0.996, 0.9896, 0.8202], ["La", 0.4648, 0.0463, 0.6831], ["O", 0.4424, 0.4344, 0.666], ["La", 0.7849, 0.2501, 0.7206], ["La", 0.3336, 0.5567, 0.8431], ["O", 0.6299, 0.1403, 0.9714], ["O", 0.6995, 0.0594, 0.8778], ["O", 0.1511, 0.6646, 0.8786]]}, "definitions": "The barrier for holes is the channel's valence edge less the insulator's, and that for electrons is the insulator's conduction edge less the channel's. By our own rule, the glass's valence edge passes over one filled level for every 20 anions, which in oxides usually puts it 0.2 to 0.7 eV under the highest, and with nitrogen can put it further. Its conduction edge passes over up to as many empty levels that are spread over fewer than ten atoms.", "run_times": ["r²SCAN and HSE06 on the channel's crystal in our DFT code (8 atoms): 85 s on 16 vCPUs (Intel Xeon).", "melt, quench and vibrations of the glass with PET-MAD, 6 runs (99 atoms): 818 to 2,254 s each on 4 vCPUs (AMD EPYC, Intel Xeon).", "r²SCAN relaxation of the glass in our DFT code, 6 runs (99 atoms): 129 to 934 s each on 16 vCPUs (AMD EPYC, Intel Xeon).", "levels of the glass in our DFT code, once with HSE06 and twice with dielectric-dependent PBE0, 6 runs (99 atoms): 466 to 1,230 s each on 16 vCPUs (AMD EPYC, Intel Xeon).", "melt and quench of the insulator on the channel with PET-MAD, 10 runs (221 atoms): 504 to 1,746 s each on 16 vCPUs (AMD EPYC, Intel Xeon).", "r²SCAN relaxation of the stack in our DFT code, 10 runs (221 atoms): 222 to 866 s each on 16 vCPUs (AMD EPYC, Intel Xeon)."]}